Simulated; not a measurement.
{"formula": "AuInSn", "space_group": "P-1", "property": "band gap", "method": {"name": "HSE06, without phonons or spin–orbit coupling", "program": "dft", "known_error": "In our tests HSE06 closed several narrow gaps, of up to 0.3 eV, and an optical one of 0.75 eV. A zero can also be false where the real crystal has a lower symmetry."}, "notes": ["The remaining notes are on the crystal's structure and ground state.", "r²SCAN puts grey tin, the reference for Sn, about 0.1 eV per atom too far below white tin, the metal (against the real difference in Mehl et al., arXiv:2010.07168). So a metal's formation energy can be about 0.1 eV too high for each Sn atom, as our fit to measured intermetallics also finds, with a wide scatter. That changes its energy above the hull only where elemental Sn is a competing phase."], "caution": "The crystal's structure or ground state is in some doubt; see the notes after the results.", "values": {"band_gap_eV": 0.0, "band_gap_with_spin_orbit_eV": null}, "structure": {"cell": {"a": 4.362, "b": 5.325, "c": 7.022, "alpha": 78.22, "beta": 72.57, "gamma": 67.37}, "sites": [["Au", "2i", 0.1513, 0.3824, 0.3126], ["In", "2i", 0.4061, 0.7998, 0.3843], ["Sn", "2i", 0.1777, 0.7242, 0.9325]], "relaxed_in": "r²SCAN", "starting_structure": "a calculated one from the Alexandria database"}, "ground_state": {"method": "r²SCAN", "program": "dft", "energy_above_hull_meV_per_atom": 85, "band_gap_eV": 0.0, "band_gap_with_spin_orbit_eV": 0.0, "magnetic_order": "none"}, "notes_on_the_results": {"notes": ["HSE06 with spin–orbit coupling wasn't run, since so plain a metal would have no gap with it either.", "The remaining notes are on the crystal's structure and ground state.", "Started from a learned potential's guess instead, DFT relaxes the crystal into another form, with space group P-1 and 25.35 Å³ per atom, which is 37 meV per atom lower.", "Another structure of this formula, one from Alexandria in space group P4_2/mmc, lies 66 meV per atom below the crystal."]}, "run_times": {"this_property": ["HSE06 single point with band energies (6 atoms, 108 k-points, bands at 10 k-points): 41 s on 16 vCPUs (Intel Xeon)."]}}